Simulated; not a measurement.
{"material": "amorphous SiO₂/largely crystalline HfO₂ with an oxide layer of 50% Mg and 50% Sr", "family": "dipole layers between amorphous silica and largely crystalline hafnia", "design": {"dopant": "Mg", "codopant": "Sr", "share": 50}, "added_cations_1e14_per_cm2": {"Mg": 3.63, "Sr": 3.63}, "method": "Learned potentials made this structure. NEP89 quenched the two films, and PET-MAD relaxed them, and then, with every mass set to 25 u, melted the middle of the stack at 5000 K, held it at 3200 K for 4.5 ps, cooled it to 1400 K in 9 ps and then to 100 K, and relaxed it. r²SCAN at 500 eV (PAW, Γ point, dipole correction) then relaxed it for up to 12 steps, towards 0.12 eV/Å. Atoms tagged 0 stayed where the potentials put them, and those tagged 2 moved as one body. The undoped stacks' and crystalline oxides' values were calculated beforehand in the DFT code, with the same PAW files. A threshold shift is the vacuum step of a blank, which is the same stack with a layer of HfO₂, less this stack's.", "check_against_measurements": "This method missed its check: for six elements, differences between mean shifts were 0.32 V off, where 0.25 was allowed and predicting no change gives 0.44. That supports a large change's direction, and not its size. The other quantities are unchecked. Measured with Sr alone, in other stacks: the most negative of five caps of unknown dose (Kirsch et al., Applied Physics Letters, 2008), whose shifts were 0.25 to 0.6 V in size (Sivasubramani et al., VLSI Symposium 2007).", "limits": "There is no silicon channel, gate metal or fixed charge, and the layer was put at the interface by hand. The potentials have no explicit long-range electrostatics. PET-MAD's energies favour large dipoles more than r²SCAN's do, so it probably exaggerates differences between layers. The slab's free faces can set its gap. The melt's height is fixed by an assumed volume for each oxide, which the added thickness mostly repeats.", "note": "This is one small glass. Its step scatters from glass to glass by 0.6 to 1.2 V, depending on the layer, so only the mean of many is a prediction. A state's shares are as the DFT code divides it among the atoms, and another division would give other shares.", "zero_of_the_shifts": "The blank only adds HfO₂ to HfO₂, which should shift nothing, yet its vacuum step lies 0.26 ± 0.05 V from that of the stack with no layer, for an unknown cause. So the zero of these shifts is unsure by about that much, and those from the blank were mostly more negative than the measured ones.", "threshold_shift_of_all_cells_V": {"mean": -0.717, "standard_error": 0.08, "cells": 128, "mean_from_the_stack_with_no_layer": -0.452}, "r2SCAN": {"vacuum_step_hafnia_less_silica_eV": -0.561, "slab_gap_eV": 4.443, "highest_filled_state_shares": {"O": 0.95, "Si": 0.0, "Hf": 0.05, "Sr": 0.0, "Mg": 0.0}, "lowest_empty_state_shares": {"O": 0.6, "Si": 0.09, "Hf": 0.24, "Sr": 0.04, "Mg": 0.03}, "threshold_shift_V": -1.279, "largest_force_left_eV_per_angstrom": 0.117, "dopants": {"Mg": {"effective_coordination_number": 4.39, "oxygen_bond_angstrom": 2.039, "share_of_its_oxygens_on_Si": 0.53, "share_of_its_oxygens_on_Hf": 0.6}, "Sr": {"effective_coordination_number": 5.61, "oxygen_bond_angstrom": 2.565, "share_of_its_oxygens_on_Si": 0.76, "share_of_its_oxygens_on_Hf": 0.41}}, "Si_O_Si_bridges": 41, "oxygens_on_one_Si": 14, "O_O_bonds": 0}, "structure_from_the_learned_potentials": {"cell_angstrom": [10.5, 10.5, 29.0], "elements": "O Si O Si O O Si Si O Si O Si O O O O Si O O O O Si Si O O O Si O O O O O Si O O O O Si O O O O Si O O Si Si Si O O O Si O O Si O O O O O O Si Si O O O O O Si Si Si Si O Hf O O Hf O O O Hf Hf O O O Hf O Hf O Hf O O Hf O O O O Hf O O O O O Hf Hf O O Hf Hf O O Hf Hf O Hf O O Hf O O O O O O O O Hf O Hf O Hf O O O O O O Hf O O O Hf Hf Hf Sr O Sr Mg O Mg Sr Mg O O O O O O Sr Mg", "tags": "0011100001111100010101111001100101010111011010111111001101100000000000111122222221121211112122221211111121212222222221211112222111221212111121111111111111111111", "positions_angstrom": [[10.264, 2.8, 5.65], [2.263, 7.018, 7.195], [0.982, 7.116, 13.877], [7.847, 1.635, 14.237], [5.665, 9.586, 10.946], [3.798, 2.827, 8.44], [10.419, 5.594, 7.69], [8.931, 3.667, 6.159], [3.517, 6.931, 6.192], [4.376, 9.016, 11.74], [4.908, 1.483, 10.298], [3.748, 2.552, 10.03], [7.485, 3.864, 11.429], [3.259, 10.177, 12.019], [2.628, 7.058, 8.775], [5.298, 7.05, 8.016], [6.586, 6.3, 8.608], [1.175, 9.186, 16.289], [7.691, 7.498, 8.673], [8.688, 6.355, 10.774], [1.378, 5.684, 7.012], [2.097, 0.848, 11.78], [6.074, 7.202, 13.525], [9.358, 2.52, 10.214], [0.678, 0.123, 11.342], [4.754, 1.205, 6.498], [3.985, 2.627, 6.835], [7.327, 1.117, 10.547], [2.519, 10.477, 17.908], [5.816, 10.239, 8.469], [1.142, 0.468, 6.281], [8.565, 2.571, 15.419], [9.658, 3.0, 8.721], [5.296, 6.321, 14.653], [2.437, 2.69, 6.287], [2.645, 5.027, 13.495], [10.167, 6.987, 8.467], [7.36, 5.472, 11.181], [3.802, 3.747, 11.08], [6.284, 1.999, 14.094], [7.506, 3.908, 5.373], [1.319, 8.284, 10.685], [5.983, 0.354, 9.993], [3.308, 9.922, 7.591], [2.025, 1.961, 12.953], [5.055, 7.336, 6.428], [0.48, 9.525, 10.15], [9.038, 7.447, 9.56], [6.274, 5.644, 10.016], [8.624, 2.016, 12.787], [9.445, 8.932, 10.075], [1.3, 5.839, 12.983], [1.452, 8.335, 6.687], [1.031, 9.946, 8.687], [2.398, 7.148, 10.392], [2.367, 1.746, 10.425], [5.306, 8.948, 6.205], [1.772, 5.922, 11.29], [5.071, 8.448, 13.125], [5.923, 6.235, 5.563], [10.247, 4.506, 8.873], [1.723, 9.815, 7.265], [6.281, 4.722, 6.134], [6.855, 5.044, 7.623], [4.933, 3.802, 6.206], [8.547, 2.899, 7.542], [9.44, 5.187, 6.469], [0.447, 2.175, 8.135], [0.943, 2.064, 6.566], [4.836, 10.209, 7.163], [2.624, 9.989, 16.297], [8.147, 2.342, 11.273], [2.417, 5.221, 17.714], [0.848, 9.062, 18.362], [0.736, 6.318, 23.564], [0.731, 8.759, 23.625], [9.486, 2.371, 23.202], [2.482, 6.367, 21.605], [4.232, 6.316, 23.562], [2.483, 1.119, 21.621], [2.482, 7.613, 23.194], [4.27, 3.892, 17.52], [0.77, 3.473, 15.784], [9.482, 9.092, 21.812], [0.174, 7.229, 18.549], [5.985, 2.371, 23.203], [4.234, 0.045, 19.954], [6.094, 1.463, 19.292], [3.928, 3.673, 15.627], [2.39, 6.248, 19.485], [5.98, 6.371, 21.604], [9.63, 4.375, 17.972], [0.735, 4.954, 22.087], [2.483, 3.837, 21.806], [7.734, 8.76, 23.627], [0.734, 3.516, 23.621], [7.661, 0.031, 20.015], [9.483, 7.615, 23.195], [8.119, 2.2, 18.716], [8.017, 7.517, 19.618], [2.634, 8.083, 18.924], [6.092, 3.008, 17.595], [8.05, 0.098, 14.609], [9.301, 5.948, 19.375], [4.233, 10.206, 22.103], [2.663, 2.568, 17.712], [9.486, 6.367, 21.608], [1.01, 3.729, 17.718], [7.734, 10.207, 22.105], [5.985, 3.842, 21.808], [7.735, 1.074, 23.58], [2.484, 2.369, 23.203], [0.733, 10.206, 22.104], [9.487, 3.837, 21.804], [7.737, 4.954, 22.084], [0.737, 1.072, 23.58], [4.231, 8.758, 23.623], [9.539, 1.038, 19.512], [4.235, 1.072, 23.579], [5.698, 8.057, 18.824], [2.955, 0.674, 15.312], [7.643, 4.926, 20.088], [6.013, 0.062, 17.884], [5.984, 9.096, 21.816], [7.737, 3.516, 23.618], [5.984, 1.123, 21.621], [5.983, 7.614, 23.194], [0.745, 5.103, 19.951], [7.472, 9.07, 18.49], [9.469, 9.983, 18.178], [4.233, 4.953, 22.086], [2.482, 9.092, 21.812], [4.229, 5.398, 19.854], [9.484, 1.118, 21.622], [7.74, 8.213, 16.72], [7.732, 6.319, 23.558], [0.827, 10.315, 19.989], [2.695, 1.371, 19.438], [7.582, 5.686, 17.864], [5.202, 5.768, 17.334], [4.233, 3.514, 23.619], [7.95, 3.651, 17.115], [6.862, 6.5, 16.122], [6.129, 6.206, 19.349], [5.614, 10.384, 15.245], [3.796, 7.694, 11.021], [3.002, 6.539, 15.547], [4.227, 9.232, 18.429], [0.189, 4.64, 12.919], [2.013, 3.728, 11.963], [9.519, 8.748, 14.905], [9.762, 4.009, 14.556], [8.053, 5.049, 15.464], [6.523, 6.073, 12.433], [7.365, 7.701, 14.296], [3.85, 8.915, 16.347], [0.634, 2.238, 19.138], [4.38, 2.561, 19.442], [5.006, 3.992, 13.408], [2.37, 2.518, 14.997]]}, "structure_after_r2SCAN": {"cell_angstrom": [10.5, 10.5, 29.0], "elements": "O Si O Si O O Si Si O Si O Si O O O O Si O O O O Si Si O O O Si O O O O O Si O O O O Si O O O O Si O O Si Si Si O O O Si O O Si O O O O O O Si Si O O O O O Si Si Si Si O Hf O O Hf O O O Hf Hf O O O Hf O Hf O Hf O O Hf O O O O Hf O O O O O Hf Hf O O Hf Hf O O Hf Hf O Hf O O Hf O O O O O O O O Hf O Hf O Hf O O O O O O Hf O O O Hf Hf Hf Sr O Sr Mg O Mg Sr Mg O O O O O O Sr Mg", "tags": "0011100001111100010101111001100101010111011010111111001101100000000000111122222221121211112122221211111121212222222221211112222111221212111121111111111111111111", "positions_angstrom": [[10.264, 2.8, 5.65], [2.263, 7.018, 7.195], [0.917, 6.923, 13.717], [8.029, 1.368, 14.068], [5.704, 9.516, 10.931], [3.798, 2.827, 8.44], [10.419, 5.594, 7.69], [8.931, 3.667, 6.159], [3.517, 6.931, 6.192], [4.426, 8.881, 11.694], [5.003, 1.48, 10.303], [3.783, 2.479, 10.014], [7.517, 3.754, 11.334], [3.302, 10.02, 11.957], [2.628, 7.058, 8.775], [5.298, 7.05, 8.016], [6.586, 6.3, 8.608], [1.498, 8.643, 16.023], [7.691, 7.498, 8.673], [8.713, 6.286, 10.737], [1.378, 5.684, 7.012], [2.169, 0.7, 11.739], [6.067, 7.012, 13.498], [9.41, 2.444, 10.177], [0.706, 0.064, 11.339], [4.754, 1.205, 6.498], [3.985, 2.627, 6.835], [7.398, 1.009, 10.529], [2.787, 9.989, 17.631], [5.816, 10.239, 8.469], [1.142, 0.468, 6.281], [8.788, 2.185, 15.294], [9.658, 3.0, 8.721], [5.364, 6.04, 14.58], [2.437, 2.69, 6.287], [2.732, 4.958, 13.375], [10.167, 6.987, 8.467], [7.401, 5.373, 11.136], [3.804, 3.658, 11.069], [6.472, 1.736, 13.918], [7.506, 3.908, 5.373], [1.36, 8.254, 10.677], [6.02, 0.302, 10.0], [3.308, 9.922, 7.591], [2.146, 1.765, 12.941], [5.055, 7.336, 6.428], [0.497, 9.479, 10.145], [9.04, 7.418, 9.562], [6.295, 5.615, 10.002], [8.804, 1.94, 12.694], [9.464, 8.886, 10.101], [1.35, 5.68, 12.846], [1.452, 8.335, 6.687], [1.031, 9.946, 8.687], [2.411, 7.095, 10.376], [2.451, 1.591, 10.384], [5.306, 8.948, 6.205], [1.769, 5.85, 11.185], [5.088, 8.261, 13.065], [5.923, 6.235, 5.563], [10.247, 4.506, 8.873], [1.723, 9.815, 7.265], [6.281, 4.722, 6.134], [6.855, 5.044, 7.623], [4.933, 3.802, 6.206], [8.547, 2.899, 7.542], [9.44, 5.187, 6.469], [0.447, 2.175, 8.135], [0.943, 2.064, 6.566], [4.836, 10.209, 7.163], [2.906, 9.507, 16.031], [8.213, 2.247, 11.228], [2.706, 4.725, 17.48], [1.146, 8.562, 18.083], [1.035, 5.762, 23.272], [1.03, 8.204, 23.334], [9.784, 1.816, 22.911], [2.78, 5.812, 21.314], [4.53, 5.761, 23.271], [2.782, 0.564, 21.33], [2.78, 7.058, 22.903], [4.531, 3.376, 17.296], [0.98, 3.078, 15.615], [9.781, 8.536, 21.521], [0.532, 6.727, 18.392], [6.283, 1.816, 22.911], [4.54, -0.498, 19.651], [6.379, 0.923, 19.01], [4.14, 3.218, 15.404], [2.662, 5.768, 19.217], [6.278, 5.816, 21.313], [9.877, 3.898, 17.741], [1.034, 4.399, 21.796], [2.781, 3.282, 21.514], [8.032, 8.204, 23.336], [1.032, 2.961, 23.33], [7.969, -0.503, 19.727], [9.781, 7.06, 22.904], [8.385, 1.722, 18.494], [8.283, 7.029, 19.418], [2.969, 7.572, 18.579], [6.331, 2.427, 17.332], [8.247, -0.187, 14.3], [9.577, 5.469, 19.124], [4.532, 9.651, 21.812], [2.896, 2.063, 17.437], [9.784, 5.812, 21.317], [1.261, 3.268, 17.556], [8.033, 9.652, 21.814], [6.283, 3.287, 21.516], [8.033, 0.519, 23.289], [2.782, 1.814, 22.912], [1.032, 9.651, 21.812], [9.785, 3.282, 21.512], [8.035, 4.398, 21.793], [1.035, 0.517, 23.288], [4.53, 8.202, 23.332], [9.821, 0.541, 19.232], [4.533, 0.516, 23.287], [6.042, 7.499, 18.338], [3.191, 0.201, 15.046], [7.93, 4.388, 19.795], [6.353, -0.465, 17.589], [6.283, 8.54, 21.524], [8.035, 2.961, 23.326], [6.282, 0.568, 21.33], [6.281, 7.058, 22.903], [1.046, 4.545, 19.655], [7.818, 8.548, 18.204], [9.798, 9.527, 17.864], [4.531, 4.398, 21.795], [2.781, 8.537, 21.521], [4.505, 4.886, 19.581], [9.783, 0.563, 21.331], [8.31, 7.624, 16.54], [8.03, 5.764, 23.267], [1.121, 9.78, 19.71], [2.977, 0.848, 19.17], [7.879, 5.247, 17.63], [5.526, 5.169, 17.129], [4.531, 2.959, 23.328], [8.151, 3.221, 16.943], [7.094, 6.098, 15.938], [6.415, 5.698, 19.099], [5.864, 10.066, 15.034], [3.844, 7.578, 10.96], [3.068, 6.215, 15.453], [4.56, 8.718, 18.113], [0.334, 4.39, 12.774], [2.08, 3.521, 12.025], [9.706, 8.451, 14.66], [9.957, 3.628, 14.381], [8.176, 4.642, 15.192], [6.598, 5.923, 12.412], [7.324, 7.576, 14.281], [4.166, 8.485, 16.072], [0.923, 1.727, 18.924], [4.643, 2.025, 19.178], [5.145, 3.756, 13.298], [2.578, 2.049, 14.961]]}, "run_times": ["melt and quench of 2 cells with the learned potential PET-MAD, 64 runs (160 atoms): 1,977 to 6,755 s each on 4 vCPUs (AMD EPYC, Intel Xeon).", "r²SCAN relaxation, 128 runs (160 atoms): 87 to 1,146 s each on 16 vCPUs (AMD EPYC, Intel Xeon).", "HSE06 single point, 4 runs (160 atoms): 406 to 487 s each on 16 vCPUs (AMD EPYC)."]}